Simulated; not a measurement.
{"formula": "NiSi64", "space_group": "P-43m", "property": "relaxed structure and formation energy", "method": {"name": "r²SCAN", "program": "dft", "known_error": "On alloys and other crystals with few anions or none in our tests, it missed measured formation enthalpies by 0.05 eV per atom and volumes by 1.5% on average. Its competing phases and elements may have used one too. Put on one zero, their energies agreed within 0.13 meV per atom in nine of ten, but about one magnetic run in fifty ended in another state."}, "notes": ["A learned potential took the relaxation's first steps, and DFT finished it. No distortion of lower symmetry was looked for, except any that an order of spins or orbitals brings, so the crystal may be unstable against one.", "The hull is built from a list of measured and predicted phases of these elements, in the same method. Most of those were relaxed by a learned potential and then loosely by DFT, which in a few left the potential's cell as it was.", "In our tests the cohesive energies of 22 transition metals missed by 0.4 eV per atom on average, and a compound carries its elements' errors in proportion.", "A label such as Si1 counts that element's sites, in the structure's order.", "The formation energy is relative to ferromagnetic fcc Ni and diamond Si.", "Our list of phases has no other structure of this formula, so none was compared.", "In an intermetallic compound, boride, carbide or silicide of a transition metal, the gap in r²SCAN can be too wide as well as too narrow."], "caution": "Some of these results are doubtful; see the notes after them.", "values": {"formation_energy_eV_per_atom": 0.013, "energy_above_hull_meV_per_atom": 30, "cohesive_energy_eV_per_atom": 4.65, "band_gap_eV": 0.54, "density_g_per_cm3": 2.39, "volume_Å3_per_atom": 19.86, "magnetic_order": "none", "dimensions_of_bonding": 3, "is_polar": false, "nearest_neighbours_Å": {"Si–Si": 2.35, "Ni–Si": 2.39}, "neighbours": {"Ni": "10 Si (4 at 2.39 and 6 at 2.71 Å)", "Si1": "4 Si (1 at 2.35 and 3 at 2.36 Å) and 1 Ni at 2.39 Å", "Si2, Si3, Si4, Si6, Si7, Si8 and Si9": "4 Si at 2.35 to 2.36 Å [tetrahedron]", "Si5": "4 Si at 2.36 Å and 1 Ni at 2.71 Å"}, "lowest_mixture_of_other_formulas": [{"formula": "Si", "share_of_atoms": 0.954}, {"formula": "NiSi2", "space_group": "Fm-3m", "share_of_atoms": 0.046, "formation_energy_eV_per_atom": -0.351, "structure_is_from": "the Materials Project"}], "energy_above_that_mixture_meV_per_atom": 30}, "structure": {"cell": {"a": 10.888}, "sites": [["Ni", "1a", 0, 0, 0], ["Si", "4e", 0.1268, 0.1268, 0.1268], ["Si", "4e", 0.2513, 0.2513, 0.2513], ["Si", "4e", 0.625, 0.625, 0.625], ["Si", "4e", 0.7499, 0.7499, 0.7499], ["Si", "6f", 0.2493, 0, 0], ["Si", "6g", 0.2501, 0.5, 0.5], ["Si", "12h", 0.2496, 0.5, 0], ["Si", "12i", 0.125, 0.125, 0.6256], ["Si", "12i", 0.3753, 0.3753, 0.1247]], "relaxed_in": "r²SCAN", "before_relaxation": {"source": "a calculated one from the Open Quantum Materials Database", "space_group": "P-43m", "cell": {"a": 10.933}, "sites": [["Ni", "1a", 0, 0, 0], ["Si", "4e", 0.1273, 0.1273, 0.1273], ["Si", "4e", 0.2515, 0.2515, 0.2515], ["Si", "4e", 0.625, 0.625, 0.625], ["Si", "4e", 0.7499, 0.7499, 0.7499], ["Si", "6f", 0.2492, 0, 0], ["Si", "6g", 0.25, 0.5, 0.5], ["Si", "12h", 0.2495, 0.5, 0], ["Si", "12i", 0.125, 0.125, 0.6257], ["Si", "12i", 0.3754, 0.3754, 0.1246]]}}, "notes_on_the_results": {"notes": ["No moments survive from a start with parallel spins.", "Whether the band gap is direct is left open, since the calculated cell is nearly 32 copies of a smaller one, whose bands it folds together."]}, "run_times": {"relaxation_and_ground_state": ["The learned potential PET-OMat, first guess at the structure, which DFT may not use (65 atoms): 9 s on 4 vCPUs (Intel Xeon).", "r²SCAN single point, 2 runs (65 atoms): 17 s (32 k-points) and 26 s (3×3×3 k-mesh, spin-polarised) on 16 vCPUs (AMD EPYC).", "r²SCAN relaxation (65 atoms, 3×3×3 k-mesh, 4 steps): 17 s on 16 vCPUs (AMD EPYC).", "r²SCAN single point with band energies, 2 runs (65 atoms, 3×3×3 k-mesh): 21 s (bands at 8 k-points) and 42 s (bands at 26 k-points) on 16 vCPUs (AMD EPYC).", "Together these used 33 vCPU-minutes."]}}